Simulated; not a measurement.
{"formula": "Na4CaP6O18", "space_group": "C2/c", "property": "effective masses", "method": {"name": "r²SCAN without spin–orbit coupling or phonons, as the bare bands' conductivity masses, averaged over each edge's carriers at 300 K", "program": "The DFT code and BoltzTraP2 26.3.1", "known_error": "We have no test on bands as narrow as its holes', whose masses depend strongly on the functional, and whose real carriers often hop as small polarons, while in our tests the electrons' masses of 12 semiconductors were 8% off HSE06's."}, "notes": ["A carrier's mass is the harmonic mean over directions.", "The distance to the next band is the least at one k-point, among the states within 0.1 eV of the edge.", "A density-of-states mass gives the effective density of states at 300 K, and can lie under the conductivity mass where a band isn't parabolic.", "The remaining notes are on the crystal's structure and ground state.", "The gap in r²SCAN is typically 20 to 30% too narrow, by our tests."], "values": {"electron_mass_mₑ": 0.53, "electron_masses_by_direction_mₑ": {"at 2° from [101]": 0.5, "along b": 0.51, "at 2° from [10−1]": 0.58}, "electron_density_of_states_mass_mₑ": 0.52, "effective_density_of_conduction_states_at_300_K_per_cm3": 9.5e+18, "conduction_bottom_at": "Γ", "distance_to_the_next_conduction_band_eV": 0.65, "hole_mass_mₑ": 17, "hole_masses_by_direction_mₑ": {"at 5° from c": 8.3, "at 5° from the normal to the bc plane": 26, "along b": 47}, "hole_density_of_states_mass_mₑ": 11, "effective_density_of_valence_states_at_300_K_per_cm3": 8.8e+20, "valence_top_at": "Γ", "distance_to_the_next_valence_band_eV": 0.0}, "structure": {"cell": {"a": 13.076, "b": 8.104, "c": 13.951, "beta": 95.87}, "sites": [["Na", "8f", 0.1642, 0.1219, 0.4681], ["Na", "8f", 0.1668, 0.3721, 0.9156], ["Ca", "4e", 0, 0.8774, 0.25], ["P", "8f", 0.0852, 0.1918, 0.1122], ["P", "8f", 0.0922, 0.4533, 0.6168], ["P", "8f", 0.2292, 0.3576, 0.253], ["O", "8f", 0.0009, 0.073, 0.1255], ["O", "8f", 0.0128, 0.3281, 0.6336], ["O", "8f", 0.0331, 0.3719, 0.1015], ["O", "8f", 0.1536, 0.1628, 0.0352], ["O", "8f", 0.153, 0.2088, 0.2153], ["O", "8f", 0.1599, 0.4287, 0.5389], ["O", "8f", 0.1591, 0.4846, 0.7187], ["O", "8f", 0.1776, 0.1466, 0.8007], ["O", "8f", 0.2398, 0.3583, 0.3596]], "relaxed_in": "r²SCAN", "starting_structure": "a measured one from the Crystallography Open Database"}, "ground_state": {"method": "r²SCAN", "program": "dft", "energy_above_hull_meV_per_atom": 6, "magnetic_order": "none"}, "run_times": {"this_property": ["r²SCAN single point with band energies, 6 runs (58 atoms, 18 k-points): from 25 s (bands at 24 k-points) to 4.6 min (bands at 201 k-points) on 16 vCPUs (AMD EPYC), summing to 11 min.", "BoltzTraP2, band interpolation and Boltzmann transport (58 atoms, 16 bands, 339 irreducible k-points): 11 s on 4 vCPUs (AMD EPYC).", "Together these used 2.8 vCPU-hours."]}}